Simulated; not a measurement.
{"material": "amorphous SiO₂/largely crystalline HfO₂ with an oxide layer of 50% Mg and 50% W, at 3.6×10¹⁴ cations/cm²", "family": "thinner and thicker dipole layers between amorphous silica and largely crystalline hafnia", "design": {"dopant": "Mg", "codopant": "W", "share": 50, "cations": 4}, "added_cations_1e14_per_cm2": {"Mg": 1.81, "W": 1.81}, "method": "Learned potentials made this structure. NEP89 quenched the two films, and PET-MAD relaxed them, and then, with every mass set to 25 u, melted the middle of the stack at 5000 K, held it at 3200 K for 4.5 ps, cooled it to 1400 K in 9 ps and then to 100 K, and relaxed it. r²SCAN at 500 eV (PAW, Γ point, dipole correction) then relaxed it for up to 12 steps, towards 0.12 eV/Å. Atoms tagged 0 stayed where the potentials put them, and those tagged 2 moved as one body. The undoped stacks' and crystalline oxides' values were calculated beforehand in the DFT code, with the same PAW files. A threshold shift is the vacuum step of a blank, which is the same stack with a layer of HfO₂, less this stack's. The blank's layer has as many cations as this one. What HSE06 adds to the blank is taken from a blank with eight. No cell was tested for whether bonds still join the silica to the hafnia.", "check_against_measurements": "At this dose the method failed its check. With La, Al and Y, mean shifts from the blank were 0.165 V off, where predicting no shift gives 0.166, though the three came out in the measured order. From the stack with no layer, which wasn't the check's zero, they were 0.05 V off. The measured values were interpolated or scaled from other doses, and the other elements and quantities are unchecked at this one. Measured with Mg alone, in other stacks: −0.2 V (Ritzenthaler et al., ICICDT 2015) and −0.5 V (Sato et al., VLSI Symposium 2008), both at unknown doses. No measured shift was compared for W.", "limits": "There is no silicon channel, gate metal or fixed charge, and the layer was put at the interface by hand. The potentials have no explicit long-range electrostatics. PET-MAD's energies favour large dipoles more than r²SCAN's do, so it probably exaggerates differences between layers. The slab's free faces can set its gap. The melt's height is fixed by an assumed volume for each oxide, which the added thickness mostly repeats.", "note": "This is one small glass. Its step scatters from glass to glass by 0.6 to 1.2 V, depending on the layer, so only the mean of many is a prediction. A state's shares are as the DFT code divides it among the atoms, and another division would give other shares.", "zero_of_the_shifts": "The blank only adds HfO₂ to HfO₂, which should shift nothing, yet its vacuum step lies 0.21 ± 0.05 V from that of the stack with no layer, for an unknown cause. So the zero of these shifts is unsure by about that much, and those from the blank were mostly more negative than the measured ones.", "threshold_shift_of_all_cells_V": {"mean": -0.209, "standard_error": 0.069, "cells": 128, "mean_from_the_stack_with_no_layer": 0.004}, "r2SCAN": {"vacuum_step_hafnia_less_silica_eV": -0.816, "slab_gap_eV": 2.623, "highest_filled_state_shares": {"Si": 0.0, "O": 0.96, "Hf": 0.04, "W": 0.0, "Mg": 0.0}, "lowest_empty_state_shares": {"Si": 0.01, "O": 0.36, "Hf": 0.07, "W": 0.56, "Mg": 0.0}, "threshold_shift_V": -0.786, "largest_force_left_eV_per_angstrom": 0.099, "dopants": {"Mg": {"effective_coordination_number": 4.09, "oxygen_bond_angstrom": 2.005, "share_of_its_oxygens_on_Si": 0.5, "share_of_its_oxygens_on_Hf": 0.62}, "W": {"effective_coordination_number": 4.7, "oxygen_bond_angstrom": 1.863, "share_of_its_oxygens_on_Si": 0.2, "share_of_its_oxygens_on_Hf": 0.6}}, "Si_O_Si_bridges": 42, "oxygens_on_one_Si": 12, "O_O_bonds": 0}, "structure_from_the_learned_potentials": {"cell_angstrom": [10.5, 10.5, 28.0], "elements": "Si Si O O Si O O Si O Si Si Si O O O O Si Si O O O O Si O O O O O Si O Si O O O O O Si O Si O Si O O O O O O O O O Si O Si Si Si Si O Si O O O O O Si Si O O O O O O Si O O O O O O Hf O O O O O Hf O O Hf O Hf O O Hf O O O Hf Hf O Hf Hf O O Hf O O O O Hf Hf O Hf Hf Hf O O O O Hf O O O O O O O Hf O Hf Hf O O Hf O O O O Hf Hf Hf O Hf O O W Mg O Mg O W O O O O O O", "tags": "100111101110010111010010101001011010100111000111111010001110000100111010112212212112222221111121121222211212222121211112221111112122212121211122111111111111", "positions_angstrom": [[4.908, 4.506, 14.006], [10.06, 7.42, 6.299], [2.42, 7.739, 7.437], [3.59, 8.113, 9.761], [9.685, 3.24, 15.481], [0.7, 3.372, 9.565], [6.055, 5.594, 10.131], [6.4, 3.985, 6.845], [5.408, 10.172, 10.478], [2.354, 1.113, 12.024], [7.915, 2.316, 11.424], [7.18, 6.887, 5.993], [9.618, 8.591, 7.351], [3.982, 1.066, 12.202], [2.889, 2.609, 8.362], [0.575, 9.24, 9.522], [0.406, 3.327, 11.171], [7.279, 4.608, 9.646], [6.654, 5.325, 5.903], [0.175, 4.829, 11.761], [2.307, 5.9, 5.642], [6.117, 7.909, 5.262], [4.739, 5.188, 11.019], [0.992, 3.598, 6.836], [4.005, 4.14, 10.049], [8.722, 7.001, 5.433], [9.975, 7.212, 10.686], [6.251, 1.048, 8.409], [8.091, 9.01, 7.716], [5.101, 4.47, 12.413], [3.432, 8.661, 8.288], [1.998, 0.547, 10.578], [1.945, 0.011, 13.205], [0.709, 1.144, 8.283], [7.042, 3.18, 10.385], [4.889, 4.062, 7.415], [9.466, 5.911, 11.458], [2.571, 5.163, 8.116], [4.986, 8.916, 5.887], [1.666, 8.065, 11.638], [1.476, 0.011, 9.151], [9.91, 9.57, 11.907], [0.806, 8.001, 5.395], [0.138, 6.085, 7.06], [6.625, 2.439, 6.264], [7.566, 9.654, 16.81], [7.663, 0.782, 10.89], [8.63, 6.344, 12.796], [0.452, 9.62, 15.294], [8.61, 5.195, 10.277], [3.21, 7.851, 11.298], [2.778, 10.134, 8.28], [0.241, 8.597, 10.997], [1.266, 2.675, 8.17], [3.678, 4.028, 8.482], [6.469, 0.862, 6.784], [3.757, 6.357, 11.519], [4.906, 10.213, 12.033], [7.308, 2.408, 12.902], [7.447, 4.266, 8.045], [7.717, 10.283, 6.728], [4.834, 8.659, 7.493], [3.55, 8.438, 5.2], [6.719, 0.156, 9.69], [1.484, 5.181, 6.89], [7.299, 7.582, 7.478], [1.58, 2.553, 12.065], [7.693, 9.45, 9.212], [9.505, 2.526, 11.397], [5.354, 0.035, 5.86], [4.023, 8.872, 12.252], [2.321, 7.546, 5.823], [4.01, 5.661, 14.661], [10.037, 8.29, 18.018], [3.728, 4.403, 22.748], [6.174, 7.898, 22.796], [8.12, 4.462, 19.061], [6.493, 6.146, 20.984], [7.61, 0.898, 21.264], [0.32, 5.898, 18.017], [3.773, 6.142, 20.788], [2.55, 8.084, 15.328], [2.351, 7.993, 19.09], [9.027, 9.645, 20.787], [7.611, 4.397, 21.27], [8.981, 7.898, 22.745], [3.727, 0.898, 22.739], [2.362, 7.895, 21.266], [6.169, 0.893, 22.789], [1.611, 4.437, 17.553], [4.476, 8.278, 17.318], [2.834, 2.722, 17.156], [7.875, 6.157, 14.658], [8.504, 3.14, 16.678], [8.975, 0.9, 22.74], [6.167, 10.074, 13.02], [1.364, 7.737, 17.422], [10.275, 6.145, 22.373], [2.446, 0.931, 19.154], [2.362, 4.397, 21.27], [5.027, 9.643, 22.368], [6.492, 2.648, 20.982], [1.247, 9.646, 20.986], [7.212, 2.757, 14.81], [0.353, 2.898, 18.393], [6.172, 4.393, 22.8], [8.143, 9.26, 14.345], [9.021, 2.651, 20.788], [5.024, 6.144, 22.376], [2.359, 0.898, 21.268], [3.772, 2.654, 20.789], [8.844, 6.323, 18.447], [7.614, 7.895, 21.27], [1.292, 1.229, 17.49], [1.243, 6.145, 20.979], [7.814, 0.973, 19.156], [6.351, 1.102, 15.439], [7.713, 7.872, 19.125], [8.871, 2.626, 18.613], [8.979, 4.403, 22.746], [3.775, 9.643, 20.783], [1.242, 2.646, 20.978], [4.566, 0.68, 17.865], [2.677, 6.114, 16.903], [2.787, 4.229, 19.14], [0.674, 3.562, 15.89], [8.564, 9.642, 18.49], [2.224, 1.106, 15.613], [10.274, 9.645, 22.375], [4.114, 2.662, 18.711], [0.924, 7.893, 22.796], [0.918, 0.898, 22.797], [5.024, 2.646, 22.375], [5.378, 2.972, 17.288], [0.922, 4.394, 22.796], [6.443, 4.728, 14.604], [3.731, 7.896, 22.738], [3.625, 9.611, 18.64], [10.273, 2.646, 22.373], [4.369, 1.625, 15.963], [2.071, 9.737, 17.261], [6.36, 9.517, 15.136], [6.498, 9.644, 20.976], [9.021, 6.148, 20.787], [4.437, 6.762, 16.233], [9.19, 10.427, 15.588], [4.68, 2.994, 14.509], [8.158, 9.867, 12.501], [4.188, 10.17, 15.13], [2.181, 9.837, 14.91], [8.907, 4.334, 14.556], [9.876, 0.605, 17.526], [9.229, 1.808, 14.798], [5.362, 5.722, 17.175], [5.964, 7.444, 15.142], [8.438, 6.376, 16.499]]}, "structure_after_r2SCAN": {"cell_angstrom": [10.5, 10.5, 28.0], "elements": "Si Si O O Si O O Si O Si Si Si O O O O Si Si O O O O Si O O O O O Si O Si O O O O O Si O Si O Si O O O O O O O O O Si O Si Si Si Si O Si O O O O O Si Si O O O O O O Si O O O O O O Hf O O O O O Hf O O Hf O Hf O O Hf O O O Hf Hf O Hf Hf O O Hf O O O O Hf Hf O Hf Hf Hf O O O O Hf O O O O O O O Hf O Hf Hf O O Hf O O O O Hf Hf Hf O Hf O O W Mg O Mg O W O O O O O O", "tags": "100111101110010111010010101001011010100111000111111010001110000100111010112212212112222221111121121222211212222121211112221111112122212121211122111111111111", "positions_angstrom": [[5.164, 4.598, 13.948], [10.06, 7.42, 6.299], [2.42, 7.739, 7.437], [3.632, 8.123, 9.757], [9.94, 3.339, 15.34], [0.725, 3.389, 9.552], [6.102, 5.639, 10.058], [6.4, 3.985, 6.845], [5.455, 10.176, 10.479], [2.436, 1.152, 11.992], [7.977, 2.354, 11.446], [7.18, 6.887, 5.993], [9.618, 8.591, 7.351], [4.064, 1.091, 12.184], [2.889, 2.609, 8.362], [0.625, 9.254, 9.504], [0.462, 3.339, 11.159], [7.324, 4.63, 9.634], [6.654, 5.325, 5.903], [0.243, 4.846, 11.724], [2.307, 5.9, 5.642], [6.117, 7.909, 5.262], [4.811, 5.229, 10.976], [0.992, 3.598, 6.836], [4.049, 4.163, 10.038], [8.722, 7.001, 5.433], [10.109, 7.192, 10.558], [6.251, 1.048, 8.409], [8.091, 9.01, 7.716], [5.293, 4.566, 12.355], [3.432, 8.661, 8.288], [2.061, 0.585, 10.554], [2.008, 0.055, 13.155], [0.709, 1.144, 8.283], [7.098, 3.226, 10.414], [4.889, 4.062, 7.415], [9.563, 5.934, 11.368], [2.571, 5.163, 8.116], [4.986, 8.916, 5.887], [1.727, 8.078, 11.639], [1.499, 0.035, 9.153], [9.964, 9.531, 11.868], [0.806, 8.001, 5.395], [0.138, 6.085, 7.06], [6.625, 2.439, 6.264], [7.887, 9.784, 16.715], [7.698, 0.828, 10.878], [8.743, 6.442, 12.678], [0.673, 9.594, 15.296], [8.675, 5.217, 10.217], [3.268, 7.866, 11.297], [2.778, 10.134, 8.28], [0.313, 8.581, 10.961], [1.266, 2.675, 8.17], [3.678, 4.028, 8.482], [6.469, 0.862, 6.784], [3.815, 6.371, 11.507], [4.978, 10.222, 12.041], [7.438, 2.469, 12.94], [7.447, 4.266, 8.045], [7.717, 10.283, 6.728], [4.834, 8.659, 7.493], [3.55, 8.438, 5.2], [6.751, 0.18, 9.692], [1.484, 5.181, 6.89], [7.299, 7.582, 7.478], [1.662, 2.592, 12.035], [7.721, 9.469, 9.214], [9.573, 2.527, 11.376], [5.354, 0.035, 5.86], [4.079, 8.89, 12.254], [2.321, 7.546, 5.823], [4.272, 5.735, 14.636], [10.382, 8.425, 17.968], [4.132, 4.578, 22.602], [6.578, 8.072, 22.65], [8.486, 4.624, 18.931], [6.897, 6.32, 20.838], [8.014, 1.072, 21.118], [0.651, 6.035, 17.828], [4.176, 6.317, 20.641], [2.776, 8.141, 15.275], [2.721, 8.162, 18.939], [9.431, 9.82, 20.641], [8.015, 4.571, 21.124], [9.385, 8.072, 22.598], [4.131, 1.073, 22.593], [2.766, 8.069, 21.119], [6.572, 1.068, 22.642], [1.925, 4.552, 17.411], [4.857, 8.456, 17.139], [3.162, 2.849, 16.992], [8.109, 6.27, 14.574], [8.782, 3.253, 16.575], [9.379, 1.074, 22.594], [6.268, 10.063, 12.987], [1.676, 7.877, 17.295], [10.679, 6.32, 22.227], [2.812, 1.084, 19.005], [2.766, 4.571, 21.124], [5.431, 9.818, 22.221], [6.896, 2.822, 20.835], [1.651, 9.821, 20.84], [7.399, 2.848, 14.869], [0.706, 3.053, 18.296], [6.576, 4.567, 22.653], [8.328, 9.303, 14.262], [9.425, 2.825, 20.641], [5.428, 6.319, 22.229], [2.762, 1.072, 21.122], [4.176, 2.828, 20.643], [9.195, 6.497, 18.321], [8.017, 8.07, 21.123], [1.602, 1.378, 17.371], [1.647, 6.32, 20.832], [8.162, 1.143, 19.023], [6.547, 1.134, 15.332], [8.056, 8.039, 18.998], [9.231, 2.786, 18.5], [9.383, 4.578, 22.599], [4.179, 9.818, 20.637], [1.646, 2.821, 20.832], [4.89, 0.819, 17.678], [3.037, 6.245, 16.87], [3.14, 4.368, 18.971], [0.935, 3.626, 15.784], [8.91, 9.803, 18.38], [2.417, 1.209, 15.471], [10.678, 9.82, 22.228], [4.482, 2.831, 18.526], [1.328, 8.068, 22.649], [1.322, 1.072, 22.651], [5.428, 2.821, 22.228], [5.723, 3.098, 17.058], [1.326, 4.568, 22.649], [6.691, 4.82, 14.538], [4.135, 8.071, 22.592], [3.97, 9.763, 18.497], [10.677, 2.821, 22.226], [4.571, 1.678, 15.794], [2.408, 9.884, 17.117], [6.591, 9.566, 15.112], [6.902, 9.819, 20.83], [9.425, 6.322, 20.641], [4.75, 6.845, 16.185], [9.444, 10.51, 15.444], [4.934, 3.077, 14.416], [8.218, 9.866, 12.41], [4.356, 10.23, 14.983], [2.388, 9.892, 14.85], [9.167, 4.463, 14.462], [10.208, 0.75, 17.416], [9.451, 1.902, 14.703], [5.697, 5.853, 17.162], [6.242, 7.484, 15.023], [8.738, 6.529, 16.395]]}, "run_times": ["melt and quench of 2 cells with the learned potential PET-MAD, 64 runs (156 atoms): 2,168 to 6,032 s each on 4 vCPUs (AMD EPYC, Intel Xeon).", "r²SCAN relaxation, 128 runs (156 atoms): 76 to 901 s each on 16 vCPUs (AMD EPYC, Intel Xeon).", "HSE06 single point, 4 runs (156 atoms): 387 to 695 s each on 16 vCPUs (AMD EPYC)."]}